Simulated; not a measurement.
{"material": "amorphous Fe₇₃Cr₁₆B₁₁", "nominal_atomic_percent": {"B": 11.0, "Cr": 16.0, "Fe": 73.0}, "how_its_cells_were_made": "The learned potential PET-OMat-S 1.0 cooled 4 melts of about 100 atoms (starting temperature 2400 to 2700 K) at 65 to 75 K/ps, with its pressure corrected to DFT's, to 45% of their starting temperature, and then to 300 K in a few ps. VASP, in r²SCAN at one k-point, with collinear spin from a ferromagnetic start, then relaxed each glass's atoms and volume at 0 K. So fast a quench leaves more disorder than a real glass has, and the composition may really crystallise or unmix.", "cell": "Number 3 of 4. One cell's values scatter about the glass's.", "atoms_in_the_cell": {"B": 10, "Cr": 16, "Fe": 72}, "structure": {"method": "A learned potential's quench, relaxed in r²SCAN by VASP.", "cubic_cell_side_angstrom": 10.415, "positions_angstrom": {"B": [[6.73, 2.99, 5.94], [9.6, 4.33, 5.71], [9.82, 6.16, 8.38], [3.78, 2.59, 10.13], [0.54, 9.43, 5.46], [8.73, 0.27, 7.49], [4.67, 4.68, 2.76], [1.83, 8.89, 2.22], [5.02, 1.62, 2.95], [3.77, 0.14, 5.45]], "Cr": [[6.45, 3.47, 2.24], [0.87, 2.95, 6.46], [6.56, 5.58, 4.13], [6.26, 9.65, 5.58], [3.53, 6.15, 6.95], [1.92, 7.46, 0.46], [1.31, 7.36, 8.19], [9.32, 1.18, 0.82], [8.58, 5.5, 1.27], [5.44, 9.3, 9.41], [5.66, 1.76, 9.05], [1.06, 2.09, 2.41], [1.74, 6.84, 3.27], [7.16, 0.17, 10.04], [1.71, 7.39, 5.85], [2.18, 4.0, 0.66]], "Fe": [[5.06, 3.37, 4.29], [6.01, 8.98, 1.57], [3.32, 9.47, 0.47], [5.05, 4.33, 0.16], [9.75, 7.7, 9.85], [2.58, 4.15, 3.41], [4.89, 0.99, 0.84], [9.6, 4.01, 7.95], [0.72, 9.89, 0.79], [4.9, 10.11, 3.6], [1.4, 9.6, 9.02], [3.08, 3.87, 5.9], [5.67, 5.89, 8.69], [8.88, 2.23, 6.15], [8.6, 1.98, 8.75], [4.16, 3.71, 8.25], [7.93, 7.4, 2.67], [4.03, 8.37, 5.47], [5.36, 4.69, 6.27], [4.75, 10.13, 7.29], [7.45, 2.96, 0.18], [3.86, 2.88, 1.91], [9.03, 1.29, 3.54], [7.27, 7.65, 10.26], [1.95, 3.28, 8.86], [6.96, 1.09, 7.01], [4.6, 7.28, 0.11], [7.93, 3.54, 4.32], [7.74, 5.06, 6.31], [4.89, 2.08, 6.43], [10.02, 7.86, 4.44], [1.28, 5.13, 7.52], [8.62, 9.34, 1.33], [3.56, 8.2, 8.43], [7.01, 1.01, 2.05], [10.15, 3.34, 0.07], [2.26, 9.34, 4.23], [10.21, 7.54, 1.84], [9.86, 6.28, 6.36], [0.48, 5.5, 9.97], [9.02, 3.34, 2.21], [7.89, 7.61, 5.38], [2.93, 0.36, 2.41], [6.66, 1.46, 4.43], [7.94, 6.9, 7.89], [6.77, 3.56, 8.02], [5.8, 7.82, 3.9], [7.58, 9.58, 3.54], [5.85, 7.22, 6.59], [5.8, 6.26, 1.84], [9.86, 8.58, 7.12], [3.38, 5.74, 1.64], [9.23, 5.61, 3.95], [4.01, 6.03, 4.35], [0.08, 9.8, 3.12], [8.88, 10.17, 5.44], [2.26, 9.61, 6.72], [9.42, 9.92, 9.28], [3.08, 5.71, 9.39], [7.37, 9.13, 7.75], [0.27, 0.5, 7.03], [3.81, 8.07, 2.53], [1.11, 5.2, 4.98], [2.65, 1.49, 6.88], [3.16, 1.84, 4.35], [0.85, 1.02, 4.77], [0.06, 3.28, 4.16], [0.53, 1.47, 9.1], [3.41, 0.7, 8.98], [2.15, 1.45, 0.37], [8.08, 5.12, 9.43], [0.56, 4.95, 2.11]]}}, "density": {"method": "The volume that VASP's r²SCAN gave after the learned potential's quench.", "known_error": "Against 31 measured amorphous metals it was 3% high on average, and its root-mean-square error in a change was 9%.", "g_per_cm3": 7.29}}